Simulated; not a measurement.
{"formula": "Cs3Sb2Cl9", "space_group": "P-3m1", "property": "an insulator's quasiparticle gap, as photoemission measures it", "method": {"name": "G₀W₀, starting from the crystal as relaxed in r²SCAN+rVV10", "program": "dft", "settings": {"start": "r²SCAN"}, "as_run": ["G₀W₀ from r²SCAN, by the DFT code, on the structure that r²SCAN+rVV10 relaxed in the DFT code, with the screening's full dependence on frequency and without spin–orbit coupling or phonons."], "by_quantity": ["band gap, least direct gap: G₀W₀ from r²SCAN"], "in_general": "One step of many-body perturbation theory corrects a starting functional's band edges for screened exchange and correlation. Excitons, phonons and spin–orbit coupling, which usually lower absorption edges, are left out. Started from r²SCAN it averaged 0.1 eV above 24 simple solids' measured gaps, and started from HSE06 0.3, scattering by 0.2. From r²SCAN, shallow filled d levels left gaps too narrow, by 1.4 eV in CuCl and 0.5 in ZnO, probably partly because our basis is incomplete. The DFT code calculates the quasiparticle levels. Our own scripts extrapolate them in plane waves and k-points, interpolate the corrections onto the crystal's denser bands, and for heavy atoms may estimate spin–orbit coupling from its effect in r²SCAN."}, "notes": ["G₀W₀ from r²SCAN, by the DFT code, on the structure that r²SCAN+rVV10 relaxed in the DFT code, with the screening's full dependence on frequency and without spin–orbit coupling or phonons."], "caution": "Some of these results are doubtful; see the notes after them.", "structure": {"cell": {"a": 7.497, "c": 9.232}, "sites": [["Cs", "1a", 0, 0, 0], ["Cs", "2d", "1/3", "2/3", 0.3311], ["Sb", "2d", "1/3", "2/3", 0.8094], ["Cl", "3e", 0.5, 0, 0], ["Cl", "6i", 0.1714, 0.8286, 0.6611]], "relaxed_in": "r²SCAN+rVV10", "starting_structure": "a measured one from the Crystallography Open Database"}, "values": {"band_gap_by_G₀W₀_from_r²SCAN_in_eV": 3.9, "least_direct_gap_by_G₀W₀_from_r²SCAN_in_eV": 4.0, "excess_of_the_least_direct_gap_over_the_band_gap_by_G₀W₀_from_r²SCAN_in_eV": 0.1}, "notes_on_the_results": {"notes": ["Band gap by G₀W₀: 3.90 eV, indirect, from Γ to a point near k = (0, 0.17, 0.42). The least direct gap is 4.00 eV, at Γ. Here k is in the reciprocal axes of the conventional cell.", "In r²SCAN without rVV10, G₀W₀'s two edge states lie 2.46 eV apart. With bare exact exchange in place of r²SCAN's exchange and correlation they would lie 7.8 eV apart, so screening takes back 3.9 eV. The quasiparticles' weights Z are 0.79 at the top and 0.81 at the bottom.", "Convergence: 18 k-points, with the screening and the empty bands cut off at 100 eV, give an unconverged 3.67 eV. Extrapolating the mesh, from 8 and 18 points, changes that by −0.04 eV. Extrapolating the basis, by runs with harder PAW files and cutoffs of up to 260 eV on a coarser mesh, and by a remainder that is fitted to higher cutoffs in small cells, changes it by +0.26 eV. An edge lies between the mesh's points, where the correction is interpolated. The numerical error is about ±0.07 eV, mostly from the basis.", "Spin–orbit coupling narrows r²SCAN's gap by 0.26 eV, and with its effect on each edge G₀W₀ would give about 3.64 eV."], "on_the_method": {"caveats": ["An edge lies between the mesh's points, where the correction is interpolated. The numerical error is about ±0.07 eV, mostly from the basis."], "uncertainty_of_the_calculation": {"band gap": "0.07 eV"}}}, "run_times": {"this_calculation": ["G₀W₀@r²SCAN quasiparticle energies with their ground state, 3 runs (14 atoms): from 32 s (2×2×2 k-mesh, 1,080 bands, 100 eV screening cutoff) to 3.3 min (6 k-points, 1,164 bands, 105 eV screening cutoff) on 4 vCPUs (AMD EPYC), summing to 4.9 min.", "G₀W₀@r²SCAN quasiparticle energies with their ground state, 2 runs (14 atoms): 44 s (18 k-points, 1,080 bands, 100 eV screening cutoff) and 3.1 min (6 k-points, 2,229 bands, 165 eV screening cutoff) on 16 vCPUs (AMD EPYC).", "G₀W₀@r²SCAN quasiparticle energies with their ground state (14 atoms, 6 k-points, 4,344 bands, 260 eV screening cutoff): 8.8 min on 60 vCPUs (AMD EPYC).", "r²SCAN+rVV10 single point with band energies, 2 runs (14 atoms, 18 k-points): 6 s (bands at 1 k-point) and 7 s (bands at 4 k-points) on 4 vCPUs (AMD EPYC).", "r²SCAN single point, 2 runs (14 atoms): 12 s (18 k-points) and 25 s (100 k-points) on 4 vCPUs (AMD EPYC).", "r²SCAN single point with band energies, 3 runs (14 atoms, 18 k-points): from 7 s (bands at 2 k-points) to 23 s (bands at 24 k-points) on 4 vCPUs (AMD EPYC), summing to 48 s.", "r²SCAN+SOC single point with band energies (14 atoms, 18 k-points, with a search for the band edges over many further k-points): 36 s on 16 vCPUs (Intel Xeon).", "Together these used 10 vCPU-hours."]}}